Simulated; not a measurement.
{"formula": "Mg4Au3As", "space_group": "R-3m", "property": "Bader charges", "method": {"name": "r²SCAN, with Bader's analysis of the density", "program": "our DFT code", "known_error": "In our tests on over 100 crystals, our DFT code's and VASP's mean charges of an element differed by 0.01 e in the median, and by about 0.3 e at most, in perchlorates, where our DFT code's match a calculation with all the electrons."}, "notes": ["Sites are numbered by element in the order of the structure's list, and are given only where an element's atoms differ by 0.05 e or more.", "A Bader charge is not an oxidation state: in a salt it's usually smaller, and in an alloy it also counts how the atoms share the space.", "Our own script averages the atoms' charges, and gives any maximum of the density on a bond between two like atoms of a non-metal or metalloid to those atoms.", "Electrons between the atoms, as in an electride, count as an atom's unless the density has a maximum there.", "The values leave out spin–orbit coupling."], "structure": {"cell": {"a": 4.624, "c": 23.463}, "sites": [["Mg", "6c", 0, 0, 0.1223], ["Mg", "6c", 0, 0, 0.3768], ["Au", "3a", 0, 0, 0], ["Au", "6c", 0, 0, 0.2595], ["As", "3b", 0, 0, 0.5]], "relaxed_in": "r²SCAN", "starting_structure": "a calculated one from the Alexandria database"}, "values": {"mean_charges_e": {"Mg": 1.62, "Au": -1.58, "As": -1.75}, "charges_of_unlike_sites_e": {"Au1": -1.5, "Au2": -1.63}, "mean_basin_volumes_Å3": {"Mg": 5.9, "Au": 29.6, "As": 32.5}}, "ground_state": {"method": "r²SCAN", "program": "our DFT code", "energy_above_hull_meV_per_atom": 116, "magnetic_order": "none"}, "run_times": {"this_property": ["Our DFT code, r²SCAN single point with Bader charges (8 atoms, 784 k-points): 17 s on 4 vCPUs (AMD EPYC)."]}}